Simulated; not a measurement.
{"film": "amorphous In–Zn oxide (In:Zn = 5:1)", "defect": "one added H", "method": "Plane-wave PAW DFT in VASP 6.6.1, with the potentials In_d, Ga_d_GW, Zn, O and H, at 450 eV, in a periodic amorphous cell of about 72 metal atoms, made self-consistent at the one k-point (¼, ¼, ¼). Each run begins with a rough one in PBEsol, which in a charged cell gives a BRMIX warning, as it starts from neutral atoms. Every run is a single point at a structure that r²SCAN relaxed in our DFT code, in a cell that a learned potential had quenched. A defect's structure is a minimum from a search about one site. It needn't be the lowest there, nor its charge the stable one. The cell has one defect for about 100 O, and a uniform background cancels any charge. Its O are matched to the perfect film's by the least movement, which also names any vacant site, and a distance from the defect is from the nearest of that site and its H. r²SCAN and LAK are meta-GGAs, and HSE06 is a screened hybrid. A hyperfine coupling, as ESR or ENDOR sees it, is between the cell's one unpaired electron and a nucleus, with the atoms at rest, scalar relativity and no spin–orbit coupling. It has an isotropic (Fermi contact) part and a dipolar one, and its principal values include both. The core's polarisation is included for O, and left out for the metals. The nuclear g-factors are 5.586 for ¹H, −0.758 for ¹⁷O, 1.231 for ¹¹⁵In, 1.344 for ⁶⁹Ga and 0.350 for ⁶⁷Zn, from PySCF's table. An atom's spin is that within its own sphere, so the atoms' spins add up to less than one, and H's small sphere holds only about 37% of a neutral H atom's. The spread is the share of the atoms over which the spin lies, by the participation ratio of their spins' sizes. The pattern's standard deviation is that in field of all the ESR lines together, resolved splittings included, from the couplings of all the cell's In, Ga and H, taken as those isotopes, over all directions, at a g of 2 and in a much greater field. It isn't one line's width, and where one nucleus gives most of it, ESR may see separate lines. In, Ga and Zn count as bonded to O within 2.65, 2.35 and 2.5 Å, and to H within 2.45, 2.2 and 2.25, and H to O within 1.3.", "film's_making": "A learned potential cooled each from a melt, at 30 K/ps from 1,900 to 700 K, at no pressure. Most compositions were cooled more slowly, but those like this one then tend to crystallise. 1 more of this film's cells was dropped for beginning to crystallise. r²SCAN relaxed the cells to zero pressure, though a cube keeps a shear stress of about 1 GPa, and aged them: it put a vacancy (neutral, and +2) or a proton at each O, or a hydride beside each metal atom, relaxed, undid that and relaxed again, and kept any form that was over 0.04 eV lower with no O–O or metal–metal bond. A wider search can still find lower ones. A sputtered or ALD film isn't made so, and its structure may differ.", "known_errors": "Such a form is almost never the stable one, and many sites have none. Of about 2,100, 99% lay over the mean of the two neighbouring charges in HSE06, and a neutral H atom by 1.7 to 3.2 eV. In eight small radicals in r²SCAN, each element's largest principal values were on average within 3% of those of PySCF with all electrons. In another, whose spin lies in a p orbital of O, r²SCAN's isotropic part there was 50% too large, and HSE06's 4%. At a Zn with spin in its d shell, the core's term that is left out can exceed the isotropic coupling. In six defects' cells in r²SCAN, four k-points moved the largest isotropic coupling by at most 3%, though in three the gap closed, so a larger cell, which wasn't tried, might not hold the electron so. LAK's and HSE06's values are at r²SCAN's structure, and would differ at their own. No second code has repeated a film.", "lab_check": "Against the largest principal values at ten nuclei, of interstitial Zn in ZnSe, H in CaF₂, muonium in MgO and the radicals ZnH, GaO and InO, HSE06's median miss was 5%, with eight within 30%, which passes our bars of 15% and three quarters. r²SCAN's was 5%, and LAK's 6%. But the only Ga and In among them, in GaO and InO, were 46 and 68% too small in HSE06, 30 and 44% in r²SCAN, and 10 and 12% in LAK. We found no measured coupling of a vacancy, or in a film.", "series": "Hyperfine couplings: added H atoms in amorphous In–Zn oxide (In:Zn = 5:1)", "cell": {"name": "cell 2, site 88", "atoms_with_no_defect": "In60 Zn12 O102", "side_Å": 13.31, "film's_density_g/cm³": 6.63}, "charge": "0", "hydrogen_is": "H on metal", "about_this_form": ["This form is a minimum in r²SCAN, but not in HSE06. Relaxing it in HSE06 in our DFT code led to another structure, with a move of 2.3 Å and a formation energy about 2.9 eV lower, whose highest electron lies in the conduction band. All values here, HSE06's included, are at r²SCAN's structure."], "electrons": "one fewer than O²⁻, OH⁻, H⁻ and H₂ need, as with a neutral H atom or a hole on O", "energy_over_the_mean_of_the_two_neighbouring_charges'_forms_(at_−1,_the_one_that_was_searched_as_H⁻_on_metal)_in_HSE06_in_dft,_which_is_positive_if_this_form_is_never_the_stable_one_eV": 2.37, "spin's_spread": {"r²SCAN": 0.031, "LAK": 0.03, "HSE06": 0.024}, "atom_with_the_most_spin_in_its_sphere": {"r²SCAN": "O 88", "LAK": "O 88", "HSE06": "O 88"}, "nuclei,_which_are_any_H_and_the_atoms_with_the_most_spin_or_contact_density": [{"nucleus": "¹H of atom 174", "neighbours_(and_how_many_O_each_metal_has)": "Zn at 1.75 Å (4 O), In at 2.10 Å (4 O); nearest O at 2.29 and 2.43 Å", "spin_in_s,_p_and_d": {"r²SCAN": "0.164 0.000 0.000", "LAK": "0.160 0.000 0.000", "HSE06": "0.185 0.000 0.000"}, "isotropic_coupling_MHz": {"HSE06": 703}, "principal_values_MHz": {"HSE06": [701, 703, 704]}}, {"nucleus": "¹⁷O of atom 88", "neighbours_(and_how_many_O_each_metal_has)": "Zn at 1.88 Å (4 O), Zn at 1.97 Å (4 O), In at 2.06 Å (4 O); H at 2.29 Å", "from_the_defect_Å": 2.29, "in_the_perfect_film": "Zn at 1.86 Å (4 O), Zn at 1.98 Å (4 O), In at 2.04 Å (5 O)", "moved_from_there_Å": 0.55, "spin_in_s,_p_and_d": {"r²SCAN": "0.006 0.270 0.000", "LAK": "0.007 0.286 0.000", "HSE06": "0.007 0.308 0.000"}, "isotropic_coupling_MHz": {"HSE06": -31}, "principal_values_MHz": {"HSE06": [27, 28, -147]}}, {"nucleus": "¹⁷O of atom 79", "neighbours_(and_how_many_O_each_metal_has)": "Zn at 1.98 Å (4 O), In at 2.08 Å (5 O), In at 2.16 Å (5 O), In at 2.31 Å (6 O)", "from_the_defect_Å": 2.43, "in_the_perfect_film": "Zn at 1.99 Å (4 O), In at 2.07 Å (4 O), In at 2.19 Å (6 O), In at 2.28 Å (6 O)", "moved_from_there_Å": 0.14, "spin_in_s,_p_and_d": {"r²SCAN": "0.004 0.080 0.000", "LAK": "0.004 0.083 0.000", "HSE06": "0.004 0.072 0.000"}, "isotropic_coupling_MHz": {"HSE06": -27.6}, "principal_values_MHz": {"HSE06": [-13.5, -13.6, -55.6]}}, {"nucleus": "⁶⁷Zn of atom 64", "neighbours": "O at 1.88, 1.98, 1.98 and 2.05 Å; H at 1.75 Å; nearest metal In at 2.91 Å", "from_the_defect_Å": 1.75, "in_the_perfect_film": "O at 1.86, 1.99, 1.99 and 2.05 Å; nearest metal Zn at 2.77 Å", "moved_from_there_Å": 0.13, "spin_in_s,_p_and_d": {"r²SCAN": "-0.016 -0.011 0.101", "LAK": "-0.017 -0.014 0.109", "HSE06": "-0.018 -0.010 0.086"}, "isotropic_coupling_MHz": {"HSE06": -77.4}, "principal_values_MHz": {"HSE06": [-65.4, -70.9, -95.9]}}, {"nucleus": "⁶⁷Zn of atom 66", "neighbours": "O at 1.93, 1.97, 2.00 and 2.13 Å; nearest metal Zn at 3.00 Å", "from_the_defect_Å": 4.0, "in_the_perfect_film": "O at 1.93, 1.98, 2.05 and 2.10 Å; nearest metal Zn at 2.77 Å", "moved_from_there_Å": 0.22, "spin_in_s,_p_and_d": {"r²SCAN": "-0.002 0.004 0.018", "LAK": "-0.002 0.004 0.018", "HSE06": "-0.002 0.005 0.012"}, "isotropic_coupling_MHz": {"HSE06": -8.6}, "principal_values_MHz": {"HSE06": [-3.4, -10.8, -11.5]}}, {"nucleus": "¹¹⁵In of atom 48", "neighbours": "O at 2.04, 2.04, 2.05 and 2.06 Å; H at 2.10 Å; nearest metal Zn at 3.10 Å", "from_the_defect_Å": 2.1, "in_the_perfect_film": "O at 2.04, 2.07, 2.07, 2.07 and 2.35 Å; nearest metal In at 3.17 Å", "moved_from_there_Å": 0.36, "spin_in_s,_p_and_d": {"r²SCAN": "-0.007 -0.006 0.008", "LAK": "-0.007 -0.007 0.007", "HSE06": "-0.009 -0.007 0.009"}, "isotropic_coupling_MHz": {"HSE06": -242}, "principal_values_MHz": {"HSE06": [-226, -247, -252]}}, {"nucleus": "¹¹⁵In of atom 50", "neighbours": "O at 2.05, 2.07, 2.16, 2.17 and 2.22 Å; nearest metal Zn at 2.91 Å", "from_the_defect_Å": 4.12, "in_the_perfect_film": "O at 2.07, 2.10, 2.19, 2.20, 2.28 and 2.50 Å; nearest metal Zn at 2.85 Å", "moved_from_there_Å": 0.19, "spin_in_s,_p_and_d": {"r²SCAN": "-0.001 0.000 0.000", "LAK": "-0.002 0.000 0.000", "HSE06": "-0.001 0.000 0.000"}, "isotropic_coupling_MHz": {"HSE06": -37.3}, "principal_values_MHz": {"HSE06": [-35.4, -38.0, -38.6]}}], "ESR_pattern's_standard_deviation_mT": {"whole": {"r²SCAN": 23.6, "LAK": 23.1, "HSE06": 28.3}, "without_the_nucleus_that_adds_most": {"r²SCAN": 12.7, "LAK": 12.6, "HSE06": 13.7}}, "run_times": ["r²SCAN single point with spin, and hyperfine couplings, in VASP (175 atoms): 1,682 s on 16 vCPUs (Intel Xeon).", "LAK single point with spin, and hyperfine couplings, in VASP (175 atoms): 2,801 s on 16 vCPUs (AMD EPYC).", "HSE06 single point with spin, and hyperfine couplings, in VASP (175 atoms): 3,615 s on 32 vCPUs (AMD EPYC)."]}